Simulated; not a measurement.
{"formula": "Mn3Si", "space_group": "Fm-3m", "property": "relaxed structure and ground state", "method": {"name": "RPBE", "program": "dft", "in_general": "The crystal is relaxed with density functional theory in a plane-wave PAW code, using RPBE, a GGA functional, with spin. DFT starts from a learned potential's guess (PET-MAD or PET-OMat) where that lies near the starting structure, and from the starting structure too where the guess goes far. A few collinear magnetic orders are tried wherever a moment survives, and the relaxation keeps the starting symmetry unless such an order lowers it. All this is at 0 K, for perfectly ordered crystals, without zero-point energy, spin–orbit coupling, a Hubbard U or long-range dispersion forces."}, "structure": {"cell": {"a": 5.691}, "sites": [["Mn", "4a", 0, 0, 0], ["Mn", "8c", 0.25, 0.25, 0.25], ["Si", "4b", 0.5, 0.5, 0.5]], "relaxed_in": "RPBE", "starting_structure": "a measured one from the Crystallography Open Database", "before_relaxation": {"space_group": "Fm-3m", "cell": {"a": 5.722}, "sites": [["Mn", "4a", 0, 0, 0], ["Mn", "8c", 0.25, 0.25, 0.25], ["Si", "4b", 0.5, 0.5, 0.5]]}}, "values": {"volume_Å3_per_atom": 11.52, "density_g_per_cm3": 6.95, "formation_energy_eV_per_atom": -0.308, "band_gap_eV": 0.0, "magnetic_order": "ferrimagnetic", "net_spin_moment_μB_per_formula_unit": 1.0, "largest_atomic_spin_moment_μB": 2.6}, "measured": ["Measured at an unlisted temperature: a = 5.722 Å (Acta Chemica Scandinavica, 1960; COD 9015794). The relaxed volume is 1.6% smaller."], "notes_on_the_results": {"notes": ["Relaxed Mn₃Si: space group Fm-3m, 4 atoms in the primitive cell, 11.52 Å³ per atom, 6.95 g/cm³", "Neighbours: Mn1 has 8 Mn at 2.46 Å and 6 Si at 2.85 Å. Mn2 has 10 Mn (4 at 2.46 and 6 at 2.85 Å) and 4 Si at 2.46 Å. Si has 14 Mn (8 at 2.46 and 6 at 2.85 Å).", "Formation energy: −0.308 eV per atom, from α-Mn (space group I-43m, taken as ferrimagnetic, unlike the real metal) and Si (space group Fd-3m).", "Magnetism: ferrimagnetic, with a net moment of 1.00 μB per formula unit (μ₀M = 0.254 T). Spins are opposed in all of the Mn1–Mn2 pairs at 2.46 Å and in none of the Mn2–Mn2 pairs at 2.85 Å. The moments within atomic spheres, whose radii are about 0.4 of each atom's shortest bond and so grow with it, are Mn1 2.60, Mn2 −0.84, Si 0.04 μB.", "This is the lowest state found from 14 collinear starts. On the structure relaxed from parallel spins, rougher runs with fewer k-points give the states these energies in meV per Mn, by the share of Mn1–Mn1 pairs that are opposed: parallel on Mn1 with Mn2 opposed, 0; half at 4.02 Å and 2/3 at 5.69 Å, +11.6; half at 4.02 Å and all at 5.69 Å, +17.0; 2/3 at 4.02 Å and none at 5.69 Å, +29. With each relaxed and with the full k-points, the best other state of short period whose large spins aren't parallel lies 14.5 meV per Mn higher. An order that turns over less often, as with two layers up and two down, or unevenly, as with one spin in four, lies closer to parallel spins, at +8.7 meV per Mn with the full k-points, but isn't counted as the best other state. The list leaves out the state without moments, which lies at +204.", "Band gap (RPBE): none, so it is a metal. The density of states at the Fermi level, averaged over about 0.1 eV, is 0.55 per eV per atom. Its spin polarisation is 97%, in favour of the majority spin. It is on the verge of being a half-metal, and isn't counted as one: the minority spin has a gap of 0.65 eV, with the Fermi level within 0.05 eV of its lower edge."]}, "run_times": {"this_calculation": ["RPBE single point, 4 runs (spin-polarised): from 6 s to 61 s (both of those: 4 atoms, 9×9×9 k-mesh, light settings) on 4 vCPUs, summing to 1.8 min.", "RPBE single point (16 atoms, 216 k-points, spin-polarised, light settings): 9 s on 16 vCPUs (AMD EPYC).", "RPBE relaxation, 2 runs (4 atoms, spin-polarised): 5 s (1,024 k-points, 6 steps) and 28 s (17×17×17 k-mesh, 4 steps) on 4 vCPUs.", "RPBE relaxation, 3 runs (spin-polarised): from 6 s (8 atoms, 500 k-points, 6 steps) to 10 s (16 atoms, 210 k-points, 6 steps) on 16 vCPUs (AMD EPYC), summing to 24 s.", "RPBE single point, 13 runs: from 3 s (4 atoms, 9×9×9 k-mesh, light settings) to 12 s (8 atoms, 432 k-points, spin-polarised, light settings) on 4 vCPUs, summing to 91 s.", "RPBE single point, 2 runs (spin-polarised): 7 s (8 atoms, 3,456 k-points) and 23 s (16 atoms, 1,728 k-points) on 16 vCPUs (AMD EPYC).", "RPBE relaxation (8 atoms, 392 k-points, spin-polarised, 9 steps): 15 s on 16 vCPUs (AMD EPYC).", "RPBE single point with band energies, 2 runs (4 atoms, 6,912 k-points, spin-polarised): 8 s (bands at 5 k-points) and 9 s (bands at 145 k-points) on 4 vCPUs (AMD EPYC).", "Together these used 38 vCPU-minutes."]}}